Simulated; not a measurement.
{"material": "amorphous SiO₂/largely crystalline HfO₂ with an oxide layer of 50% Ge and 50% Rb, at 3.6×10¹⁴ cations/cm²", "family": "thinner and thicker dipole layers between amorphous silica and largely crystalline hafnia", "design": {"dopant": "Rb", "codopant": "Ge", "share": 50, "cations": 4}, "added_cations_1e14_per_cm2": {"Ge": 1.81, "Rb": 1.81}, "method": "Learned potentials made this structure. NEP89 quenched the two films, and PET-MAD relaxed them, and then, with every mass set to 25 u, melted the middle of the stack at 5000 K, held it at 3200 K for 4.5 ps, cooled it to 1400 K in 9 ps and then to 100 K, and relaxed it. r²SCAN at 500 eV (PAW, Γ point, dipole correction) then relaxed it for up to 12 steps, towards 0.12 eV/Å. Atoms tagged 0 stayed where the potentials put them, and those tagged 2 moved as one body. The undoped stacks' and crystalline oxides' values were calculated beforehand in the DFT code, with the same PAW files. A threshold shift is the vacuum step of a blank, which is the same stack with a layer of HfO₂, less this stack's. The blank's layer has as many cations as this one. What HSE06 adds to the blank is taken from a blank with eight. No cell was tested for whether bonds still join the silica to the hafnia.", "check_against_measurements": "At this dose the method failed its check. With La, Al and Y, mean shifts from the blank were 0.165 V off, where predicting no shift gives 0.166, though the three came out in the measured order. From the stack with no layer, which wasn't the check's zero, they were 0.05 V off. The measured values were interpolated or scaled from other doses, and the other elements and quantities are unchecked at this one. No measured shift was compared for Ge. No measured shift was compared for Rb.", "limits": "There is no silicon channel, gate metal or fixed charge, and the layer was put at the interface by hand. The potentials have no explicit long-range electrostatics. PET-MAD's energies favour large dipoles more than r²SCAN's do, so it probably exaggerates differences between layers. The slab's free faces can set its gap. The melt's height is fixed by an assumed volume for each oxide, which the added thickness mostly repeats.", "note": "This is one small glass. Its step scatters from glass to glass by 0.6 to 1.2 V, depending on the layer, so only the mean of many is a prediction. A state's shares are as the DFT code divides it among the atoms, and another division would give other shares.", "zero_of_the_shifts": "The blank only adds HfO₂ to HfO₂, which should shift nothing, yet its vacuum step lies 0.21 ± 0.05 V from that of the stack with no layer, for an unknown cause. So the zero of these shifts is unsure by about that much, and those from the blank were mostly more negative than the measured ones.", "threshold_shift_of_all_cells_V": {"mean": -0.811, "standard_error": 0.086, "cells": 125, "mean_from_the_stack_with_no_layer": -0.596}, "left_out_of_the_mean_because": "the gap was under 0.2 eV", "r2SCAN": {"vacuum_step_hafnia_less_silica_eV": -1.815, "slab_gap_eV": 0.017, "highest_filled_state_shares": {"Si": 0.04, "O": 0.9, "Hf": 0.01, "Rb": 0.0, "Ge": 0.06}, "lowest_empty_state_shares": {"Si": 0.0, "O": 0.92, "Hf": 0.04, "Rb": 0.0, "Ge": 0.03}, "threshold_shift_V": 1.126, "largest_force_left_eV_per_angstrom": 0.072, "dopants": {"Ge": {"effective_coordination_number": 2.95, "oxygen_bond_angstrom": 1.752, "share_of_its_oxygens_on_Si": 0.5, "share_of_its_oxygens_on_Hf": 0.33}, "Rb": {"effective_coordination_number": 6.01, "oxygen_bond_angstrom": 2.922, "share_of_its_oxygens_on_Si": 0.54, "share_of_its_oxygens_on_Hf": 0.54}}, "Si_O_Si_bridges": 43, "oxygens_on_one_Si": 10, "O_O_bonds": 0}, "structure_from_the_learned_potentials": {"cell_angstrom": [10.5, 10.5, 28.0], "elements": "Si O O O O O O O O O Si O Si O O Si Si Si O O O O Si O O O O O Si O O Si O O O Si Si O O O O O O O O Si O Si O O Si Si Si O Si Si Si Si O O Si O O Si O O O Si O O Si O O O Hf Hf Hf O O Hf Hf O O O O Hf O O O Hf O O Hf O O O Hf O O Hf Hf Hf O Hf O O O O Hf O Hf O O O Hf Hf O O O O Hf O Hf O Hf O O O O Hf O O O O O O O Hf O O O O Hf Hf O Rb O Ge O Ge Rb O O", "tags": "101111111000101100001001001001001111110001001000101111111000110011000111211211111111222211121212121221211221222221112122212122121222112111211222111111111", "positions_angstrom": [[6.111, 4.606, 11.558], [1.604, 3.578, 8.739], [9.144, 1.647, 9.583], [10.109, 3.941, 10.348], [7.23, 5.682, 12.095], [7.929, 9.926, 10.159], [6.699, 0.641, 12.327], [6.308, 4.443, 9.911], [5.222, 9.632, 10.692], [5.848, 6.997, 9.102], [1.526, 3.075, 7.206], [8.261, 9.441, 5.474], [5.852, 1.792, 13.282], [1.726, 1.472, 7.14], [9.432, 7.297, 12.156], [0.182, 7.644, 13.116], [8.939, 3.014, 6.121], [4.393, 4.19, 7.148], [9.164, 0.213, 7.598], [5.529, 4.785, 6.089], [2.753, 10.258, 10.729], [5.599, 0.946, 6.303], [9.341, 0.075, 5.98], [1.339, 8.676, 12.59], [7.541, 5.536, 7.659], [2.897, 3.779, 6.542], [0.485, 3.367, 12.968], [0.413, 10.182, 5.718], [8.28, 0.438, 8.918], [0.847, 6.183, 13.401], [4.138, 5.215, 8.38], [7.196, 8.347, 6.107], [1.772, 4.962, 11.261], [7.039, 8.363, 11.902], [0.618, 8.816, 10.188], [1.294, 9.743, 11.316], [1.515, 8.128, 8.966], [9.38, 5.872, 15.469], [1.435, 9.415, 7.958], [3.192, 10.084, 6.07], [8.231, 4.339, 5.417], [6.394, 2.175, 14.773], [5.116, 2.912, 7.843], [6.744, 0.899, 8.633], [8.25, 6.861, 9.952], [7.1, 5.345, 6.099], [7.702, 2.66, 7.144], [7.386, 6.855, 8.603], [3.144, 8.128, 9.457], [7.171, 6.848, 5.419], [1.212, 3.75, 10.281], [5.123, 5.611, 9.594], [1.194, 1.901, 12.456], [5.902, 3.253, 12.406], [3.907, 9.543, 9.752], [7.968, 7.065, 11.549], [6.725, 9.848, 11.281], [1.708, 10.411, 6.702], [7.702, 8.119, 7.636], [9.097, 1.572, 5.329], [3.167, 4.394, 15.373], [2.66, 4.502, 13.835], [4.488, 10.1, 8.299], [6.295, 1.896, 7.441], [1.022, 6.745, 8.432], [0.444, 0.55, 11.845], [5.653, 8.899, 6.124], [4.717, 10.113, 6.69], [10.487, 3.394, 6.632], [1.867, 2.458, 11.076], [1.405, 4.774, 12.843], [4.733, 5.565, 11.209], [4.767, 5.945, 22.671], [8.787, 8.191, 16.754], [2.596, 4.28, 18.502], [6.206, 9.448, 21.144], [10.347, 9.511, 17.285], [6.858, 4.208, 16.936], [4.385, 1.174, 13.48], [5.405, 5.706, 17.324], [2.368, 7.691, 18.553], [6.072, 7.679, 17.171], [7.068, 7.469, 14.511], [9.822, 3.967, 17.425], [2.325, 5.947, 22.62], [0.955, 2.448, 21.139], [10.018, 9.447, 22.671], [5.091, 0.698, 20.853], [3.677, 9.244, 18.384], [3.228, 0.887, 15.119], [3.705, 6.241, 18.325], [10.34, 7.698, 20.856], [5.267, 9.604, 17.152], [5.092, 7.696, 20.858], [4.221, 9.67, 15.466], [10.341, 4.198, 20.855], [7.702, 7.768, 18.534], [2.325, 2.448, 22.612], [1.242, 5.853, 19.008], [8.871, 4.196, 22.248], [6.208, 2.447, 21.149], [2.501, 0.588, 18.406], [10.018, 5.947, 22.671], [8.169, 4.044, 18.586], [6.525, 2.41, 18.829], [5.091, 4.196, 20.857], [2.367, 0.695, 20.657], [1.804, 2.456, 18.868], [0.956, 5.948, 21.145], [2.325, 9.451, 22.618], [3.619, 4.195, 22.245], [7.576, 2.45, 22.627], [7.619, 4.193, 20.664], [6.498, 5.937, 19.072], [8.009, 0.732, 18.55], [10.434, 5.765, 17.121], [7.619, 0.703, 20.664], [9.015, 2.338, 19.153], [7.618, 7.697, 20.663], [4.766, 9.446, 22.668], [3.619, 0.696, 22.242], [10.032, 8.315, 14.448], [6.205, 5.946, 21.147], [4.361, 5.457, 15.59], [3.62, 7.696, 22.246], [7.576, 9.451, 22.618], [6.461, 9.486, 19.026], [2.369, 4.199, 20.658], [1.17, 9.52, 18.999], [8.87, 7.697, 22.247], [10.019, 2.446, 22.668], [10.34, 0.697, 20.853], [1.042, 7.67, 17.077], [1.628, 0.231, 16.661], [4.766, 2.445, 22.671], [6.624, 0.622, 16.96], [3.741, 2.867, 15.592], [5.674, 2.476, 16.809], [7.576, 5.948, 22.62], [9.044, 9.375, 18.884], [4.433, 3.859, 17.915], [2.368, 7.697, 20.662], [0.956, 9.447, 21.143], [8.872, 0.697, 22.247], [4.132, 1.068, 17.305], [9.214, 2.636, 15.112], [9.335, 0.625, 17.001], [8.606, 7.421, 15.131], [1.966, 4.669, 16.52], [8.68, 2.952, 10.688], [4.592, 7.611, 13.484], [1.771, 1.33, 13.84], [8.974, 6.114, 18.495]]}, "structure_after_r2SCAN": {"cell_angstrom": [10.5, 10.5, 28.0], "elements": "Si O O O O O O O O O Si O Si O O Si Si Si O O O O Si O O O O O Si O O Si O O O Si Si O O O O O O O O Si O Si O O Si Si Si O Si Si Si Si O O Si O O Si O O O Si O O Si O O O Hf Hf Hf O O Hf Hf O O O O Hf O O O Hf O O Hf O O O Hf O O Hf Hf Hf O Hf O O O O Hf O Hf O O O Hf Hf O O O O Hf O Hf O Hf O O O O Hf O O O O O O O Hf O O O O Hf Hf O Rb O Ge O Ge Rb O O", "tags": "101111111000101100001001001001001111110001001000101111111000110011000111211211111111222211121212121221211221222221112122212122121222112111211222111111111", "positions_angstrom": [[6.198, 4.56, 11.48], [1.604, 3.578, 8.739], [9.143, 1.62, 9.626], [10.248, 3.842, 10.5], [7.359, 5.585, 12.033], [8.001, 9.8, 10.04], [6.911, 0.566, 12.154], [6.354, 4.424, 9.837], [5.342, 9.445, 10.671], [5.848, 6.997, 9.102], [1.526, 3.075, 7.206], [8.261, 9.441, 5.474], [6.049, 1.686, 13.077], [1.726, 1.472, 7.14], [9.647, 7.068, 12.087], [0.43, 7.505, 12.986], [8.939, 3.014, 6.121], [4.393, 4.19, 7.148], [9.164, 0.213, 7.598], [5.529, 4.785, 6.089], [2.882, 10.216, 10.721], [5.599, 0.946, 6.303], [9.341, 0.075, 5.98], [1.554, 8.588, 12.503], [7.541, 5.536, 7.659], [2.897, 3.779, 6.542], [0.789, 3.298, 12.988], [0.413, 10.182, 5.718], [8.28, 0.438, 8.918], [1.186, 6.109, 13.336], [4.138, 5.215, 8.38], [7.196, 8.347, 6.107], [1.981, 4.882, 11.194], [7.271, 8.293, 11.922], [0.688, 8.811, 10.19], [1.429, 9.712, 11.301], [1.576, 8.153, 8.961], [9.854, 5.685, 15.355], [1.435, 9.415, 7.958], [3.192, 10.084, 6.07], [8.231, 4.339, 5.417], [6.646, 2.004, 14.563], [5.116, 2.912, 7.843], [6.744, 0.899, 8.633], [8.314, 6.816, 9.91], [7.1, 5.345, 6.099], [7.702, 2.66, 7.144], [7.386, 6.855, 8.603], [3.188, 8.093, 9.426], [7.171, 6.848, 5.419], [1.344, 3.666, 10.295], [5.155, 5.587, 9.571], [1.441, 1.824, 12.44], [6.013, 3.175, 12.283], [4.008, 9.481, 9.743], [8.139, 6.957, 11.52], [6.862, 9.714, 11.202], [1.708, 10.411, 6.702], [7.702, 8.119, 7.636], [9.097, 1.572, 5.329], [3.579, 4.207, 15.184], [3.023, 4.383, 13.679], [4.488, 10.1, 8.299], [6.295, 1.896, 7.441], [1.051, 6.755, 8.442], [0.599, 0.511, 11.867], [5.653, 8.899, 6.124], [4.717, 10.113, 6.69], [10.487, 3.394, 6.632], [2.058, 2.372, 11.032], [1.708, 4.687, 12.785], [4.821, 5.522, 11.203], [5.34, 5.757, 22.446], [9.147, 8.076, 16.56], [3.141, 4.082, 18.331], [6.778, 9.26, 20.919], [10.828, 9.306, 17.071], [7.315, 4.022, 16.671], [4.605, 1.029, 13.249], [5.882, 5.558, 17.041], [2.862, 7.5, 18.336], [6.513, 7.517, 16.98], [7.404, 7.02, 14.463], [10.24, 3.716, 17.227], [2.898, 5.759, 22.395], [1.528, 2.259, 20.914], [10.59, 9.259, 22.446], [5.664, 0.51, 20.628], [4.165, 9.049, 18.153], [3.594, 0.717, 14.956], [4.209, 6.068, 18.07], [10.913, 7.509, 20.631], [5.734, 9.443, 16.928], [5.665, 7.508, 20.632], [4.684, 9.524, 15.261], [10.914, 4.01, 20.63], [8.189, 7.583, 18.332], [2.898, 2.26, 22.387], [1.765, 5.649, 18.78], [9.444, 4.008, 22.023], [6.781, 2.259, 20.924], [2.988, 0.387, 18.218], [10.59, 5.758, 22.446], [8.56, 3.975, 18.34], [7.063, 2.247, 18.654], [5.664, 4.008, 20.632], [2.94, 0.507, 20.432], [2.308, 2.27, 18.648], [1.529, 5.76, 20.92], [2.898, 9.263, 22.392], [4.192, 4.007, 22.02], [8.149, 2.262, 22.402], [8.192, 4.004, 20.439], [7.046, 5.709, 18.797], [8.476, 0.495, 18.302], [10.997, 5.525, 16.944], [8.192, 0.514, 20.439], [9.476, 2.224, 18.846], [8.191, 7.509, 20.438], [5.339, 9.258, 22.443], [4.192, 0.507, 22.018], [10.274, 8.192, 14.302], [6.778, 5.758, 20.922], [4.788, 5.257, 15.369], [4.193, 7.507, 22.021], [8.149, 9.262, 22.392], [6.999, 9.328, 18.78], [2.942, 4.011, 20.433], [1.678, 9.313, 18.768], [9.443, 7.508, 22.022], [10.592, 2.258, 22.443], [10.913, 0.508, 20.628], [1.48, 7.45, 16.863], [2.103, 0.007, 16.466], [5.339, 2.256, 22.446], [7.103, 0.469, 16.738], [4.131, 2.683, 15.414], [6.108, 2.299, 16.576], [8.149, 5.76, 22.394], [9.565, 9.186, 18.675], [4.951, 3.683, 17.702], [2.941, 7.508, 20.437], [1.529, 9.259, 20.918], [9.444, 0.508, 22.022], [4.601, 0.892, 17.113], [9.456, 2.429, 14.887], [9.831, 0.451, 16.812], [8.978, 7.176, 15.028], [2.413, 4.473, 16.357], [8.762, 2.94, 10.722], [4.818, 7.449, 13.367], [2.062, 1.226, 13.788], [9.504, 5.945, 18.258]]}, "run_times": ["melt and quench of 2 cells with the learned potential PET-MAD, 64 runs (153 atoms): 1,929 to 5,661 s each on 4 vCPUs (AMD EPYC, Intel Xeon).", "r²SCAN relaxation, 128 runs (153 atoms): 96 to 841 s each on 16 vCPUs (AMD EPYC, Intel Xeon).", "HSE06 single point, 4 runs (153 atoms): 446 to 728 s each on 16 vCPUs (AMD EPYC, Intel Xeon)."]}